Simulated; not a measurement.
{"formula": "Ba6Au5Sb", "space_group": "Immm", "property": "electric field gradients and quadrupole couplings", "method": {"name": "r²SCAN", "program": "dft", "known_error": "In our tests on 74 crystals, 83 quadrupole couplings of various elements lay typically 10% from the measured ones, and within 25% four times in five, though small ones can be far off."}, "notes": ["Spin–orbit coupling is left out, which can move the gradients at and beside Au and Sb. In our tests it moved some heavy elements' by next to nothing, and Bi's in Bi₂Se₃ by over half."], "caution": "Some of these results are doubtful; see the notes after them.", "values": {"sites": null}, "structure": {"cell": {"a": 5.689, "b": 8.084, "c": 17.217}, "sites": [["Ba", "4g", 0, 0.2442, 0], ["Ba", "8l", 0, 0.2518, 0.3312], ["Au", "2b", 0, 0.5, 0.5], ["Au", "4i", 0, 0, 0.1675], ["Au", "4j", 0.5, 0, 0.3308], ["Sb", "2c", 0.5, 0.5, 0]], "relaxed_in": "r²SCAN", "starting_structure": "a calculated one from the Alexandria database"}, "ground_state": {"method": "r²SCAN", "program": "dft", "energy_above_hull_meV_per_atom": 51, "magnetic_order": "none"}, "notes_on_the_results": {"notes": ["The gradients are for atoms at rest. Vzz is the tensor's principal value of largest size, in 10²¹ V/m², and η its asymmetry. C_Q is the size of eQVzz/h, for ¹⁹⁷Au, which has spin 3/2 and Q = +547 mb (Stone, IAEA, INDC(NDS)-0833, 2021). A site's number counts its element's sites in the structure's order. None is given as a value, since a gradient at Au didn't settle.", "At Au1, Vzz = −15.4 along c and η = 0.20, so ¹⁹⁷Au has C_Q = 204 MHz and its NQR line at 103 MHz.", "The gradient at Au2 didn't settle, since its Vzz of about −0.36 changes by 0.14 on a coarser mesh of k-points.", "At Au3, Vzz = +4.94 along c and η = 0.49, so ¹⁹⁷Au has C_Q = 65.4 MHz and its NQR line at 34.0 MHz.", "By Löwdin's projections, Au1's d orbitals hold 9.74 electrons, and dxy + dx²−y² − (dxz + dyz)/2 − dz² is +0.01, with z along the axis of Vzz; Au3's d orbitals hold 9.75 electrons, and dxy + dx²−y² − (dxz + dyz)/2 − dz² is 0.00, with z along the axis of Vzz. These counts move charge from anions to cations, so they compare only between sites with like neighbours, and to about 0.03 electron. A positive imbalance makes Vzz more positive, but uneven p orbitals, which aren't counted, often outweigh it.", "Vzz at other sites: Ba1 −4.22, Ba2 −4.04, Sb −1.41.", "At another element's site that isn't called unsure, a coarser mesh of k-points may change the gradient by up to a quarter, or by 0.04 × 10²¹ V/m² where it is small."]}, "run_times": {"this_property": ["r²SCAN single point with electric field gradients, 2 runs (12 atoms, 800 eV cutoff): 26 s (480 k-points) and 30 s (240 k-points) on 16 vCPUs.", "r²SCAN single point (12 atoms, 240 k-points): 10 s on 16 vCPUs (AMD EPYC).", "Together these used 18 vCPU-minutes."]}}